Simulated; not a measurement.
{"formula": "Ag5AuF8", "space_group": "I-4", "property": "Bader charges", "method": {"name": "r²SCAN, with Bader's analysis of the density", "program": "our DFT code", "known_error": "In our tests on over 100 crystals, our DFT code's and VASP's mean charges of an element differed by 0.01 e in the median, and by about 0.3 e at most, in perchlorates, where our DFT code's match a calculation with all the electrons."}, "notes": ["Sites are numbered by element in the order of the structure's list, and are given only where an element's atoms differ by 0.05 e or more.", "A Bader charge is not an oxidation state: in a salt it's usually smaller, and in an alloy it also counts how the atoms share the space.", "Our own script averages the atoms' charges, and gives any maximum of the density on a bond between two like atoms of a non-metal or metalloid to those atoms.", "The values leave out spin–orbit coupling.", "The remaining notes are on the crystal's structure and ground state.", "r²SCAN puts Cu's and Ag's filled d levels too high, so such a compound's gap is typically 1 to 2 eV too narrow, and can close."], "values": {"mean_charges_e": {"Ag": 0.79, "Au": 1.45, "F": -0.67}, "charges_of_unlike_sites_e": {"Ag1": 0.84, "Ag2": 0.78, "F1": -0.61, "F2": -0.74}, "mean_basin_volumes_Å3": {"Ag": 17.7, "Au": 15.5, "F": 11.6}}, "structure": {"cell": {"a": 7.08, "c": 7.847}, "sites": [["Ag", "2a", 0, 0, 0], ["Ag", "8g", 0.1178, 0.2703, 0.6039], ["Au", "2c", 0, 0.5, 0.25], ["F", "8g", 0.0248, 0.224, 0.2594], ["F", "8g", 0.1128, 0.3146, 0.9223]], "relaxed_in": "r²SCAN", "starting_structure": "a calculated one from the Alexandria database"}, "ground_state": {"method": "r²SCAN", "program": "our DFT code", "energy_above_hull_meV_per_atom": 45, "magnetic_order": "none"}, "run_times": {"this_property": ["Our DFT code, r²SCAN single point with Bader charges (14 atoms, 192 k-points): 28 s on 4 vCPUs (AMD EPYC)."]}}